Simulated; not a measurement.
{"formula": "Na6Cl5F", "space_group": "C2/m", "property": "band gap", "method": {"name": "HSE06, without phonons or spin–orbit coupling, but for the values that name the coupling", "program": "dft"}, "structure": {"cell": {"a": 6.701, "b": 11.607, "c": 6.678, "beta": 109.54}, "sites": [["Na", "4i", 0.2735, 0, 0.7312], ["Na", "8j", 0.2337, 0.3458, 0.7375], ["Cl", "2a", 0, 0, 0], ["Cl", "4g", 0, 0.3322, 0], ["Cl", "4h", 0, 0.167, 0.5], ["F", "2d", 0, 0.5, 0.5]], "relaxed_in": "r²SCAN", "starting_structure": "a calculated one from the Alexandria database"}, "values": {"band_gap_eV": 6.34, "gap_type": "direct", "valence_top_at": "Γ", "conduction_bottom_at": "Γ", "least_direct_gap_eV": 6.34, "band_gap_with_spin_orbit_eV": 6.31}, "ground_state": {"method": "r²SCAN", "program": "dft", "energy_above_hull_meV_per_atom": 43, "band_gap_eV": 5.69, "magnetic_order": "none"}, "notes_on_the_results": {"notes": ["The gap with spin–orbit coupling is HSE06's, less the 0.03 eV that the coupling takes from the gap in r²SCAN on this structure."], "on_the_method": {"known_error": "In our tests on 19 halides to which it gave over 6 eV, HSE06 was 2 eV narrower than the measured gap on average."}}, "run_times": {"this_property": ["HSE06 single point with band energies (12 atoms, 3×3×3 k-mesh, bands at 5 k-points): 10 s on 16 vCPUs (Intel Xeon).", "r²SCAN+SOC single point with band energies (12 atoms, 36 k-points, with a search for the band edges over many further k-points): 9 s on 16 vCPUs (Intel Xeon).", "Together these used 5.1 vCPU-minutes.", "Of these, the runs added for a study of the band edges with spin–orbit coupling (methods run: r²SCAN+SOC) used 2.4 vCPU-minutes.", "A calculation may also rest on runs that weren't added for it."]}}